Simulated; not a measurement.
{"formula": "BaSnGe", "space_group": "P3m1", "property": "orbital make-up of the electronic states", "method": {"name": "r²SCAN, with Löwdin's projections of the states", "program": "our DFT code", "known_error": "In our tests on 61 crystals, our DFT code and VASP agreed within 0.05 eV on a centre and 1 point on a share nine times in ten, but another choice of orbitals often changes a share by 10 to 60% of itself, and typically moves a centre by 0.1 eV, or by 0.3 for an early metal's d and 0.7 for a metal's p."}, "notes": ["Our DFT code projects the states on free atoms' orbitals, made orthogonal by Löwdin's method, and our own script averages over energy, so counts and shares are approximate.", "A shell's centre is the mean energy of the middle 80% of its filled states, over all its element's atoms, and its marks are the means around their 10% and 90% points. Its count includes its share of the bonds, so a formally empty shell has one too.", "Energies are from the valence-band top, and states are counted down to −17 eV. A shell may have gaps between its marks, so its centre is a mean and needn't be a level. Weight in a distant band can pull a mark far out, and the centre too.", "The shares of the highest filled and the lowest empty state are means over any states that are degenerate with them. Those within 0.3 eV can differ, since a flatter band nearby can outweigh that state.", "The rest of the states lies in shells that aren't named, such as most elements' outer s, or in no orbital, as between the atoms. Most metals' empty p shells aren't projected on, so their neighbours' counts and shares take in part of that weight.", "The empty d shell of Ba is projected on for the shares, and not for the counts.", "The d shell of Ba is wide enough to take in part of the neighbours' states, so its weight in the filled states can be too high.", "These states are calculated without spin–orbit coupling, which would split Ba 5p and Sn 5p."], "caution": "The crystal's structure or ground state is in some doubt; see the notes after the results.", "structure": {"cell": {"a": 4.467, "c": 5.551}, "sites": [["Ba", "1a", 0, 0, 0], ["Sn", "1b", "1/3", "2/3", 0.4406], ["Ge", "1c", "2/3", "1/3", 0.6339]], "relaxed_in": "r²SCAN", "starting_structure": "a calculated one from the Alexandria database"}, "values": {"filled_shells": {"Ba 5p": {"electrons_per_atom": 5.9, "centre_eV": -14.34, "lower_mark_eV": -14.5, "upper_mark_eV": -13.8}, "Sn 5s": {"electrons_per_atom": 1.5, "centre_eV": -7.63, "lower_mark_eV": -10.3, "upper_mark_eV": -4.0}, "Sn 5p": {"electrons_per_atom": 3.0, "centre_eV": -2.92, "lower_mark_eV": -8.2, "upper_mark_eV": -1.2}, "Ge 4s": {"electrons_per_atom": 1.6, "centre_eV": -8.7, "lower_mark_eV": -10.5, "upper_mark_eV": -4.7}, "Ge 4p": {"electrons_per_atom": 3.2, "centre_eV": -2.94, "lower_mark_eV": -7.5, "upper_mark_eV": -1.2}}, "shares_within_0.3_eV_of_the_valence_band_top_percent": {"Ge 4p": 32, "Ba 5d": 27, "Sn 5p": 19, "Sn 5s": 10, "Ge 4s": 7, "the rest": 5}, "shares_within_0.3_eV_of_the_conduction_band_bottom_percent": {"Ba 5d": 38, "Ge 4p": 24, "Sn 5p": 17, "Sn 5s": 7, "Ge 4s": 6, "the rest": 8}, "shares_of_the_highest_filled_state_percent": {"Ge 4p": 46, "Ba 5d": 26, "Sn 5s": 15, "Ge 4s": 4, "Sn 5p": 4, "the rest": 5}, "shares_of_the_lowest_empty_state_percent": {"Ba 5d": 47, "Ge 4p": 34, "Sn 5s": 7, "Sn 5p": 2, "Ge 4s": 2, "the rest": 7}}, "ground_state": {"method": "r²SCAN", "program": "our DFT code", "energy_above_hull_meV_per_atom": 11, "magnetic_order": "none"}, "notes_on_the_results": {"notes": ["The highest energy at which Ba 5p holds most of the states is −14.08 eV, and the next band begins 3.05 eV above that.", "The remaining notes are on the crystal's structure and ground state.", "In r²SCAN, a gap as narrow as this crystal's is often half the real one, or less."]}, "run_times": {"this_property": ["Our DFT code, r²SCAN single point with density of states, 2 runs (3 atoms, 384 k-points, 1,960-point k-mesh for the density of states): 21 to 29 s each on 4 vCPUs (AMD EPYC).", "Of these, the runs added for the analysis of the shells (methods run: r²SCAN) used 1.9 vCPU-minutes.", "Of these, the runs added for the analysis of the band edges (methods run: r²SCAN) used 84 vCPU-seconds.", "A calculation may also rest on runs that weren't added for it."]}}